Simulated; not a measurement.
{"formula": "Ni3Ga4", "space_group": "Ia-3d", "property": "relaxed structure and formation energy", "method": {"name": "r²SCAN", "program": "dft", "known_error": "On alloys and other crystals with few anions or none in our tests, it missed measured formation enthalpies by 0.05 eV per atom and volumes by 1.5% on average. Its competing phases and elements may have used any of our builds. Put on one zero, their energies agreed within 0.13 meV per atom in nine of ten, but about one magnetic run in fifty ended in another state."}, "notes": ["A learned potential took the relaxation's first steps, and DFT finished it. No distortion of lower symmetry was looked for, except any that an order of spins or orbitals brings, so the crystal may be unstable against one.", "The hull is built from a list of measured and predicted phases of these elements, in the same method. Most of those were relaxed by a learned potential and then loosely by DFT, which in a few left the potential's cell as it was.", "In our tests the cohesive energies of 22 transition metals missed by 0.4 eV per atom on average, and a compound carries its elements' errors in proportion.", "The states at the Fermi level are averaged over about 0.1 eV.", "A label such as Ga1 counts that element's sites, in the structure's order.", "The formation energy is relative to ferromagnetic fcc Ni and α-Ga."], "values": {"formation_energy_eV_per_atom": -0.406, "energy_above_hull_meV_per_atom": 13, "cohesive_energy_eV_per_atom": 4.02, "band_gap_eV": 0.0, "states_at_fermi_level_per_eV_per_atom": 0.39, "unenhanced_sommerfeld_coefficient_mJ_per_K2_per_mol_of_atoms": 0.92, "density_g_per_cm3": 8.29, "volume_Å3_per_atom": 13.02, "magnetic_order": "none", "dimensions_of_bonding": 3, "is_polar": false, "nearest_neighbours_Å": {"Ni–Ga": 2.44}, "neighbours": {"Ni": "8 Ga at 2.44 to 2.54 Å and 4 Ni at 2.76 Å [distorted anticuboctahedron]", "Ga1": "6 Ni at 2.46 Å and 6 Ga at 2.84 Å", "Ga2": "6 Ni (2 at 2.44, 2 at 2.48 and 2 at 2.54 Å) and 5 Ga (1 at 2.56 and 4 at 2.84 Å)"}, "lowest_mixture_of_other_formulas": [{"formula": "Ni2Ga3", "space_group": "P-3m1", "share_of_atoms": 0.714, "formation_energy_eV_per_atom": -0.426, "structure_is_from": "the Materials Project"}, {"formula": "NiGa", "space_group": "P6/mmm", "share_of_atoms": 0.286, "formation_energy_eV_per_atom": -0.402, "structure_is_by_analogy": true}], "energy_above_that_mixture_meV_per_atom": 13}, "measured": ["Measured at an unlisted temperature: a = 11.411 Å (Ellner et al., Journal of the Less-Common Metals 19, 294, 1969; COD 1523546). The relaxed volume is 1.9% smaller. In the measured cell, the relaxed fractional coordinates put every atom within 0.14 Å of its measured place.", "Measured: volume 13.27 Å³/atom (diffraction)."], "structure": {"cell": {"a": 11.339}, "sites": [["Ni", "48g", 0.125, 0.3675, 0.8825], ["Ga", "16a", 0, 0, 0], ["Ga", "48f", 0.0119, 0, 0.25]], "relaxed_in": "r²SCAN", "before_relaxation": {"source": "a measured one from the Crystallography Open Database", "space_group": "Ia-3d", "cell": {"a": 11.411}, "sites": [["Ni", "48g", 0.125, 0.375, 0.875], ["Ga", "16a", 0, 0, 0], ["Ga", "48f", 0, 0, 0.25]]}}, "notes_on_the_results": {"notes": ["The NiGa in the mixture lies 41 meV per atom below a measured form, which is in space group Pm-3m (COD 1523760).", "Another structure of this formula, one built by analogy with a form of Fe₃Ga₄, in space group C2/m, lies 23 meV per atom above the crystal.", "The relaxed crystal is itself among the listed phases, one from the Materials Project, and the Materials Project or the COD lists a sample in its space group.", "No lower state came from starting with parallel spins."]}, "run_times": {"relaxation_and_ground_state": ["The learned potential PET-OMat, first guess at the structure, which DFT may not use (56 atoms): 10 s on 4 vCPUs (AMD EPYC).", "r²SCAN single point, 5 runs (56 atoms): from 10 s (4×4×4 k-mesh, light settings) to 25 s (4×4×4 k-mesh, spin-polarised, light settings) on 16 vCPUs (AMD EPYC), summing to 87 s.", "r²SCAN relaxation (56 atoms, 4×4×4 k-mesh, 6 steps): 26 s on 16 vCPUs (AMD EPYC).", "r²SCAN single point with band energies (56 atoms, 4×4×4 k-mesh, bands at 32 k-points): 34 s on 16 vCPUs (AMD EPYC).", "Together these used 40 vCPU-minutes."]}}